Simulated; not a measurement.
{"formula": "HfGe(BO3)2", "space_group": "R-3", "property": "electric field gradients and quadrupole couplings", "method": {"name": "r²SCAN", "program": "dft", "known_error": "In our tests on 74 crystals, 83 quadrupole couplings of various elements lay typically 10% from the measured ones, and within 25% four times in five, though small ones can be far off."}, "notes": ["The gradients are for atoms at rest. Vzz is the tensor's principal value of largest size. A coupling is the size of eQVzz/h, for the isotope's tabulated quadrupole moment Q (Stone, IAEA, INDC(NDS)-0833, 2021).", "Spin–orbit coupling is left out, which can move the gradients at and beside Hf. In our tests it moved some heavy elements' by next to nothing, and Bi's in Bi₂Se₃ by over half.", "The remaining notes are on the crystal's structure and ground state.", "The gap in r²SCAN is typically 20 to 30% too narrow, by our tests."], "structure": {"cell": {"a": 4.923, "c": 15.9}, "sites": [["Ge", "3a", 0, 0, 0], ["Hf", "3b", 0, 0, 0.5], ["B", "6c", 0, 0, 0.2444], ["O", "18f", 0.0383, 0.4058, 0.9108]], "relaxed_in": "r²SCAN", "starting_structure": "a guess, made by putting other elements into a known structure and scaling its cell"}, "values": {"sites": {"Ge": {"Vzz_1e21_V_per_m2": -1.33, "asymmetry": 0.0, "isotope": "73Ge", "quadrupole_coupling_size_MHz": 6.32, "highest_NQR_line_MHz": 1.05}, "Hf": {"Vzz_1e21_V_per_m2": -6.92, "asymmetry": 0.0, "isotope": "177Hf", "quadrupole_coupling_size_MHz": 564, "highest_NQR_line_MHz": 121}, "B": {"Vzz_1e21_V_per_m2": 2.71, "asymmetry": 0.0, "Vzz_axis": "along c", "isotope": "11B", "quadrupole_coupling_size_MHz": 2.66, "highest_NQR_line_MHz": 1.33}, "O": {"Vzz_1e21_V_per_m2": -5.78, "asymmetry": 0.78, "isotope": "17O", "quadrupole_coupling_size_MHz": 3.58, "highest_NQR_line_MHz": 0.982}}}, "ground_state": {"method": "r²SCAN", "program": "dft", "energy_above_hull_meV_per_atom": 149, "magnetic_order": "none"}, "notes_on_the_results": {"notes": ["By Löwdin's projections, B's p orbital along the axis of Vzz holds 0.50 electrons, and the two across it 0.64 each on average. These counts move charge from anions to cations, so they compare only between sites with like neighbours, and to about 0.03 electron. In our tests an imbalance of under 0.2 electron followed the gradient poorly."]}, "run_times": {"this_property": ["r²SCAN single point with electric field gradients (10 atoms, 432 k-points): 12 s on 4 vCPUs (AMD EPYC).", "r²SCAN single point (10 atoms, 432 k-points): 14 s on 4 vCPUs (AMD EPYC).", "Together these used 1.7 vCPU-minutes."]}}